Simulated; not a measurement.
{"material": "amorphous SiO₂/largely crystalline HfO₂ with an oxide layer of 50% Y and 50% Zr", "family": "dipole layers between amorphous silica and largely crystalline hafnia", "design": {"dopant": "Y", "codopant": "Zr", "share": 50}, "added_cations_1e14_per_cm2": {"Y": 3.63, "Zr": 3.63}, "method": "Learned potentials made this structure. NEP89 quenched the two films, and PET-MAD relaxed them, and then, with every mass set to 25 u, melted the middle of the stack at 5000 K, held it at 3200 K for 4.5 ps, cooled it to 1400 K in 9 ps and then to 100 K, and relaxed it. r²SCAN at 500 eV (PAW, Γ point, dipole correction) then relaxed it for up to 12 steps, towards 0.12 eV/Å. Atoms tagged 0 stayed where the potentials put them, and those tagged 2 moved as one body. The undoped stacks' and crystalline oxides' values were calculated beforehand in the DFT code, with the same PAW files. A threshold shift is the vacuum step of a blank, which is the same stack with a layer of HfO₂, less this stack's.", "check_against_measurements": "This method missed its check: for six elements, differences between mean shifts were 0.32 V off, where 0.25 was allowed and predicting no change gives 0.44. That supports a large change's direction, and not its size. The other quantities are unchecked. Measured with Y alone, in other stacks: −0.14 V for 0.1 nm of its oxide, and −0.22 V for 0.7 nm (Zheng et al., IEEE Transactions on Electron Devices, 2022). No measured shift was compared for Zr.", "limits": "There is no silicon channel, gate metal or fixed charge, and the layer was put at the interface by hand. The potentials have no explicit long-range electrostatics. PET-MAD's energies favour large dipoles more than r²SCAN's do, so it probably exaggerates differences between layers. The slab's free faces can set its gap. The melt's height is fixed by an assumed volume for each oxide, which the added thickness mostly repeats.", "note": "This is one small glass. Its step scatters from glass to glass by 0.6 to 1.2 V, depending on the layer, so only the mean of many is a prediction. A state's shares are as the DFT code divides it among the atoms, and another division would give other shares.", "zero_of_the_shifts": "The blank only adds HfO₂ to HfO₂, which should shift nothing, yet its vacuum step lies 0.26 ± 0.05 V from that of the stack with no layer, for an unknown cause. So the zero of these shifts is unsure by about that much, and those from the blank were mostly more negative than the measured ones.", "threshold_shift_of_all_cells_V": {"mean": -0.286, "standard_error": 0.068, "cells": 128, "mean_from_the_stack_with_no_layer": -0.021}, "r2SCAN": {"vacuum_step_hafnia_less_silica_eV": -1.556, "slab_gap_eV": 4.126, "highest_filled_state_shares": {"O": 0.95, "Si": 0.03, "Hf": 0.01, "Zr": 0.0, "Y": 0.01}, "lowest_empty_state_shares": {"O": 0.38, "Si": 0.0, "Hf": 0.33, "Zr": 0.24, "Y": 0.04}, "threshold_shift_V": 0.76, "largest_force_left_eV_per_angstrom": 0.092, "dopants": {"Y": {"effective_coordination_number": 5.74, "oxygen_bond_angstrom": 2.3, "share_of_its_oxygens_on_Si": 0.17, "share_of_its_oxygens_on_Hf": 0.87}, "Zr": {"effective_coordination_number": 5.14, "oxygen_bond_angstrom": 2.071, "share_of_its_oxygens_on_Si": 0.33, "share_of_its_oxygens_on_Hf": 0.67}}, "Si_O_Si_bridges": 42, "oxygens_on_one_Si": 12, "O_O_bonds": 0}, "structure_from_the_learned_potentials": {"cell_angstrom": [10.5, 10.5, 29.0], "elements": "O Si O O Si O O O Si O O O Si Si O O Si O O Si Si Si O O O O O O O Si Si O O Si O Si Si O Si O O O O O O O Si O O Si O Si O Si O Si O O O Si O O O Si O O Si Si O O O O O O Hf O O Hf O Hf O Hf O O Hf O O O O O O Hf O O Hf Hf O O Hf O Hf O O O O O O Hf Hf Hf O Hf O Hf Hf O Hf O O O O Hf O O O Hf Hf O O Hf O O O Hf O O Hf O O O Hf O O O O O Zr O O O O O O Zr O O Y Y O Y Zr Zr O Y O O", "tags": "1110100111100111100000000110110111001101000010001111101001101001000010112221222212112121221121211111221121111122211211221122122112221211122212211111111111111111111111", "positions_angstrom": [[10.336, 5.643, 12.547], [8.593, 8.999, 11.644], [6.002, 6.216, 9.038], [5.727, 4.44, 7.276], [2.974, 7.747, 11.153], [9.86, 3.636, 5.876], [4.069, 10.345, 7.614], [7.945, 7.862, 10.607], [0.853, 1.8, 11.862], [6.925, 3.904, 9.682], [0.199, 2.508, 18.818], [3.89, 1.062, 5.272], [5.192, 7.603, 6.06], [5.778, 1.592, 11.15], [0.707, 4.988, 9.99], [3.233, 5.685, 9.008], [1.645, 6.056, 9.221], [2.062, 2.992, 5.625], [9.553, 6.292, 6.034], [6.739, 4.906, 8.433], [4.602, 10.347, 6.069], [10.162, 10.208, 6.502], [0.714, 2.523, 7.812], [4.682, 3.587, 5.188], [3.867, 2.398, 7.531], [7.387, 9.554, 12.567], [10.235, 1.294, 12.878], [0.279, 1.008, 5.704], [8.877, 2.277, 8.96], [8.546, 8.7, 9.31], [3.622, 2.554, 5.911], [1.685, 7.332, 10.249], [7.984, 7.068, 14.367], [3.05, 6.552, 14.032], [6.201, 0.14, 6.237], [4.479, 6.776, 8.904], [0.347, 3.369, 17.401], [0.499, 1.521, 10.285], [4.22, 1.172, 8.556], [3.108, 0.72, 9.69], [7.399, 4.626, 5.3], [4.439, 8.884, 5.362], [8.222, 4.952, 7.747], [5.248, 6.187, 5.265], [5.42, 1.69, 9.523], [1.017, 6.368, 7.741], [5.783, 4.693, 5.683], [9.318, 7.638, 8.37], [9.444, 4.224, 17.212], [0.05, 4.505, 11.41], [2.339, 1.188, 12.148], [3.261, 0.237, 11.236], [9.767, 8.566, 12.67], [8.778, 4.847, 6.2], [4.871, 0.279, 11.591], [7.301, 9.563, 6.739], [8.658, 9.953, 5.961], [1.047, 3.409, 12.033], [4.383, 7.219, 14.755], [10.303, 7.266, 7.125], [7.401, 1.729, 11.082], [10.142, 0.188, 8.056], [4.367, 7.405, 7.43], [8.106, 2.927, 10.217], [7.586, 9.566, 8.342], [0.325, 8.695, 6.471], [10.347, 1.604, 8.823], [0.586, 2.57, 6.196], [9.111, 3.818, 11.11], [6.732, 8.081, 6.337], [9.237, 9.793, 10.358], [4.271, 7.764, 10.163], [8.732, 9.52, 21.798], [5.233, 6.798, 21.997], [1.734, 8.272, 23.383], [7.001, 8.113, 20.4], [3.475, 1.876, 23.806], [10.48, 0.435, 22.277], [5.226, 4.268, 21.8], [10.48, 5.684, 22.284], [10.42, 0.259, 20.187], [5.235, 8.271, 23.387], [6.389, 8.256, 16.417], [5.208, 7.125, 18.544], [6.981, 0.434, 22.284], [3.416, 5.333, 20.064], [6.979, 1.873, 23.812], [5.394, 9.865, 18.431], [10.483, 9.567, 23.75], [1.731, 6.797, 21.995], [1.663, 7.415, 14.404], [8.662, 4.851, 19.415], [1.729, 1.548, 21.991], [0.407, 8.165, 19.678], [8.727, 3.02, 23.388], [1.7, 9.698, 19.648], [3.343, 9.413, 16.179], [6.115, 1.554, 17.486], [8.949, 1.238, 19.132], [3.541, 1.967, 14.993], [1.727, 3.02, 23.384], [6.986, 9.567, 23.76], [8.262, 9.753, 15.337], [1.394, 10.065, 17.73], [3.482, 7.128, 23.806], [7.596, 2.35, 14.956], [3.408, 0.677, 20.1], [5.292, 1.291, 19.337], [2.416, 0.802, 16.222], [5.253, 5.13, 19.032], [10.479, 1.873, 23.808], [3.481, 5.684, 22.282], [8.732, 6.798, 21.996], [4.287, 7.641, 16.74], [1.252, 8.556, 16.179], [8.73, 1.551, 21.994], [3.458, 3.847, 16.172], [10.472, 5.361, 20.158], [3.485, 9.57, 23.758], [10.484, 7.125, 23.811], [7.952, 2.979, 19.055], [8.846, 8.426, 19.871], [5.238, 9.518, 21.802], [5.231, 1.547, 21.998], [6.915, 5.418, 20.201], [8.734, 8.271, 23.384], [6.98, 5.683, 22.285], [8.767, 6.8, 18.677], [4.244, 5.349, 17.203], [3.48, 0.434, 22.281], [6.97, 4.316, 23.761], [1.737, 9.519, 21.797], [0.92, 10.306, 15.207], [5.227, 3.022, 23.386], [3.203, 6.732, 12.412], [6.983, 4.982, 17.609], [5.177, 8.546, 19.906], [8.721, 4.27, 21.803], [6.984, 7.124, 23.812], [1.727, 4.269, 21.801], [7.006, 10.274, 16.943], [10.472, 4.316, 23.757], [3.476, 4.319, 23.758], [7.033, 0.755, 20.171], [8.388, 9.712, 18.428], [3.132, 8.29, 19.804], [6.816, 8.818, 14.306], [1.634, 4.36, 17.767], [3.033, 2.157, 17.597], [2.76, 9.254, 11.637], [2.346, 7.267, 17.271], [4.719, 3.179, 19.295], [2.905, 5.052, 14.65], [5.552, 1.99, 14.381], [0.712, 2.387, 16.137], [10.086, 7.43, 15.959], [2.433, 3.085, 19.628], [9.619, 1.086, 14.872], [5.852, 0.05, 15.035], [8.059, 6.737, 16.655], [7.359, 3.1, 16.851], [10.025, 7.067, 13.846], [5.45, 3.491, 15.774], [1.707, 6.428, 19.209], [8.64, 1.314, 17.123], [5.437, 2.531, 12.455]]}, "structure_after_r2SCAN": {"cell_angstrom": [10.5, 10.5, 29.0], "elements": "O Si O O Si O O O Si O O O Si Si O O Si O O Si Si Si O O O O O O O Si Si O O Si O Si Si O Si O O O O O O O Si O O Si O Si O Si O Si O O O Si O O O Si O O Si Si O O O O O O Hf O O Hf O Hf O Hf O O Hf O O O O O O Hf O O Hf Hf O O Hf O Hf O O O O O O Hf Hf Hf O Hf O Hf Hf O Hf O O O O Hf O O O Hf Hf O O Hf O O O Hf O O Hf O O O Hf O O O O O Zr O O O O O O Zr O O Y Y O Y Zr Zr O Y O O", "tags": "1110100111100111100000000110110111001101000010001111101001101001000010112221222212112121221121211111221121111122211211221122122112221211122212211111111111111111111111", "positions_angstrom": [[10.284, 5.705, 12.535], [8.699, 9.191, 11.576], [6.0, 6.212, 9.046], [5.727, 4.44, 7.276], [2.948, 7.851, 11.051], [9.86, 3.636, 5.876], [4.069, 10.345, 7.614], [8.003, 7.991, 10.639], [0.861, 1.872, 11.808], [6.925, 3.91, 9.681], [0.028, 2.915, 18.558], [3.89, 1.062, 5.272], [5.192, 7.603, 6.06], [5.775, 1.7, 11.078], [0.706, 5.1, 10.025], [3.226, 5.711, 9.047], [1.645, 6.124, 9.217], [2.062, 2.992, 5.625], [9.553, 6.292, 6.034], [6.739, 4.906, 8.433], [4.602, 10.347, 6.069], [10.162, 10.208, 6.502], [0.714, 2.523, 7.812], [4.682, 3.587, 5.188], [3.867, 2.398, 7.531], [7.517, 9.874, 12.428], [10.146, 1.373, 12.701], [0.279, 1.008, 5.704], [8.883, 2.274, 8.982], [8.589, 8.742, 9.291], [3.622, 2.554, 5.911], [1.675, 7.499, 10.105], [7.879, 7.382, 14.179], [2.893, 6.728, 13.879], [6.201, 0.14, 6.237], [4.479, 6.776, 8.904], [0.213, 3.736, 17.126], [0.588, 1.569, 10.234], [4.22, 1.172, 8.556], [3.138, 0.778, 9.719], [7.399, 4.626, 5.3], [4.439, 8.884, 5.362], [8.222, 4.952, 7.747], [5.248, 6.187, 5.265], [5.48, 1.65, 9.452], [1.017, 6.368, 7.741], [5.783, 4.693, 5.683], [9.318, 7.638, 8.37], [9.315, 4.593, 16.909], [0.049, 4.569, 11.413], [2.331, 1.255, 12.172], [3.279, 0.325, 11.27], [9.865, 8.725, 12.583], [8.778, 4.847, 6.2], [4.886, 0.414, 11.646], [7.301, 9.563, 6.739], [8.658, 9.953, 5.961], [1.06, 3.475, 12.015], [4.203, 7.423, 14.582], [10.303, 7.266, 7.125], [7.398, 1.79, 11.1], [10.142, 0.188, 8.056], [4.367, 7.405, 7.43], [8.121, 2.96, 10.222], [7.586, 9.566, 8.342], [0.325, 8.695, 6.471], [10.347, 1.604, 8.823], [0.586, 2.57, 6.196], [9.124, 3.865, 11.095], [6.732, 8.081, 6.337], [9.338, 9.88, 10.249], [4.282, 7.826, 10.118], [8.609, 9.936, 21.522], [5.109, 7.213, 21.722], [1.61, 8.688, 23.107], [6.873, 8.481, 20.201], [3.351, 2.292, 23.531], [10.356, 0.851, 22.001], [5.102, 4.684, 21.525], [10.356, 6.1, 22.008], [10.327, 0.683, 19.919], [5.111, 8.687, 23.112], [6.241, 8.621, 16.167], [5.122, 7.49, 18.302], [6.857, 0.849, 22.008], [3.298, 5.739, 19.819], [6.855, 2.289, 23.536], [5.257, 10.235, 18.192], [10.359, 9.983, 23.474], [1.607, 7.213, 21.72], [1.539, 7.634, 14.231], [8.54, 5.211, 19.164], [1.606, 1.964, 21.715], [0.277, 8.549, 19.467], [8.603, 3.436, 23.112], [1.579, 10.078, 19.39], [3.233, 9.741, 15.909], [5.983, 1.922, 17.227], [8.804, 1.61, 18.896], [3.474, 2.291, 14.807], [1.604, 3.435, 23.109], [6.862, 9.983, 23.485], [8.183, 10.054, 15.197], [1.275, 10.385, 17.47], [3.359, 7.543, 23.531], [7.498, 2.693, 14.717], [3.259, 1.068, 19.837], [5.132, 1.684, 19.057], [2.299, 1.106, 15.962], [5.13, 5.495, 18.8], [10.356, 2.288, 23.532], [3.357, 6.1, 22.006], [8.608, 7.214, 21.72], [4.159, 7.978, 16.505], [1.118, 8.87, 15.929], [8.606, 1.966, 21.719], [3.37, 4.131, 16.01], [10.357, 5.735, 19.89], [3.361, 9.985, 23.483], [10.36, 7.541, 23.536], [7.814, 3.355, 18.791], [8.709, 8.78, 19.631], [5.114, 9.934, 21.526], [5.107, 1.962, 21.722], [6.806, 5.795, 19.944], [8.61, 8.687, 23.109], [6.856, 6.099, 22.01], [8.635, 7.168, 18.448], [4.117, 5.688, 16.994], [3.356, 0.85, 22.005], [6.847, 4.731, 23.486], [1.613, 9.934, 21.522], [0.803, 10.617, 14.978], [5.103, 3.437, 23.111], [3.063, 6.778, 12.265], [6.864, 5.344, 17.384], [5.06, 8.91, 19.657], [8.598, 4.686, 21.528], [6.861, 7.539, 23.537], [1.604, 4.684, 21.526], [6.86, 10.628, 16.723], [10.349, 4.731, 23.482], [3.352, 4.734, 23.483], [6.885, 1.168, 19.898], [8.246, 10.086, 18.222], [3.014, 8.669, 19.564], [6.773, 9.165, 14.088], [1.513, 4.702, 17.513], [2.883, 2.458, 17.376], [2.807, 9.33, 11.633], [2.228, 7.636, 17.056], [4.54, 3.563, 19.006], [2.709, 5.246, 14.498], [5.464, 2.326, 14.165], [0.577, 2.729, 15.888], [9.969, 7.711, 15.801], [2.25, 3.474, 19.384], [9.485, 1.396, 14.691], [5.798, 0.398, 14.792], [7.894, 7.098, 16.448], [7.248, 3.47, 16.602], [9.93, 7.203, 13.738], [5.366, 3.856, 15.543], [1.581, 6.822, 18.976], [8.496, 1.672, 16.897], [5.349, 2.789, 12.219]]}, "run_times": ["melt and quench of 2 cells with the learned potential PET-MAD, 64 runs (166 atoms): 2,063 to 6,118 s each on 4 vCPUs (AMD EPYC, Intel Xeon).", "r²SCAN relaxation, 128 runs (166 atoms): 125 to 1,102 s each on 16 vCPUs (AMD EPYC, Intel Xeon).", "HSE06 single point, 4 runs (166 atoms): 423 to 1,475 s each on 16 vCPUs (AMD EPYC, Intel Xeon)."]}